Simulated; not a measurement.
{"formula": "C7H5KOS", "space_group": "C2/c", "property": "band gap", "method": {"name": "HSE06, without phonons or spin–orbit coupling, but for the values that name the coupling", "program": "dft", "known_error": "In our tests on 150 semiconductors to which it gave 1 to 4 eV, HSE06 missed the measured gap by 0.3 eV on average, and was up to about 1 eV too narrow in ionic ones."}, "notes": ["Coordinates of k are in the reciprocal axes of the conventional cell."], "values": {"band_gap_eV": 3.49, "gap_type": "indirect, but nearly direct", "valence_top_at": "zone-boundary point k = (0.5, 0.5, 0)", "conduction_bottom_at": "zone-boundary point k = (1, 0, 0)", "least_direct_gap_eV": 3.51, "least_direct_gap_at": "zone-boundary point k = (1, 0, 0)", "band_gap_with_spin_orbit_eV": 3.49}, "structure": {"cell": {"a": 30.821, "b": 4.013, "c": 11.699, "beta": 98.32}, "sites": [["K", "8f", 0.0409, 0.1399, 0.1361], ["H", "8f", 0.1144, 0.4316, 0.7409], ["H", "8f", 0.1514, 0.0906, 0.5675], ["H", "8f", 0.1844, 0.4027, 0.1803], ["H", "8f", 0.2228, 0.0669, 1.0094], ["H", "8f", 0.2395, 0.087, 0.3149], ["C", "8f", 0.0861, 0.4291, 0.4501], ["C", "8f", 0.1281, 0.3371, 0.4079], ["C", "8f", 0.1377, 0.4236, 0.2989], ["C", "8f", 0.1592, 0.1586, 0.4831], ["C", "8f", 0.1775, 0.3322, 0.2654], ["C", "8f", 0.199, 0.0702, 0.45], ["C", "8f", 0.2083, 0.1563, 0.3409], ["O", "8f", 0.0819, 0.3536, 0.551], ["S", "8f", 0.0451, 0.3681, 0.8594]], "relaxed_in": "r²SCAN+rVV10", "starting_structure": "a measured one from the Crystallography Open Database"}, "ground_state": {"method": "r²SCAN+rVV10", "program": "dft", "energy_above_hull_meV_per_atom": 159, "band_gap_eV": 2.62, "magnetic_order": "none"}, "notes_on_the_results": {"notes": ["Spin–orbit coupling doesn't change the gap in r²SCAN on this structure, and so is taken not to change HSE06's.", "The remaining notes are on the crystal's structure and ground state.", "Its volume ends 5% smaller than in the measured structure from which it began. The calculation leaves out thermal and zero-point expansion."]}, "run_times": {"this_property": ["HSE06 single point with band energies (60 atoms, 20 k-points, bands at 3 k-points): 53 s on 32 vCPUs (AMD EPYC).", "r²SCAN single point, 2 runs (60 atoms): 10 s (20 k-points) and 17 s (60 k-points) on 16 vCPUs (AMD EPYC).", "r²SCAN single point with band energies, 2 runs (60 atoms, 20 k-points): 14 s (bands at 13 k-points) and 17 s (bands at 29 k-points) on 16 vCPUs (AMD EPYC).", "r²SCAN+SOC single point with band energies (60 atoms, 20 k-points, with a search for the band edges over many further k-points): 59 s on 16 vCPUs (AMD EPYC).", "Together these used 59 vCPU-minutes.", "Of these, the runs added for a study of the band edges with spin–orbit coupling (methods run: r²SCAN, r²SCAN+SOC) used 31 vCPU-minutes.", "A calculation may also rest on runs that weren't added for it."]}}